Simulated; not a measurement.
{"formula": "BaRhSn4", "space_group": "Cmcm", "property": "relaxed structure and formation energy", "method": {"name": "r²SCAN", "program": "dft", "known_error": "On alloys and other crystals with few anions or none in our tests, it missed measured formation enthalpies by 0.05 eV per atom and volumes by 1.5% on average. Its competing phases and elements may have used any of our builds. Put on one zero, their energies agreed within 0.13 meV per atom in nine of ten, but about one magnetic run in fifty ended in another state."}, "notes": ["A learned potential took the relaxation's first steps, and DFT finished it. No distortion of lower symmetry was looked for, except any that an order of spins or orbitals brings, so the crystal may be unstable against one.", "The values with spin–orbit coupling rest on a further run, with no atom moved. All the others leave it out.", "The hull is built from a list of measured and predicted phases of these elements, in the same method. Most of those were relaxed by a learned potential and then loosely by DFT, which in a few left the potential's cell as it was.", "In our tests the cohesive energies of 22 transition metals missed by 0.4 eV per atom on average, and a compound carries its elements' errors in proportion.", "The states at the Fermi level are averaged over about 0.1 eV.", "A label such as Sn1 counts that element's sites, in the structure's order.", "The formation energy is relative to bcc Ba, fcc Rh and grey Sn.", "Our list of phases has no other structure of this formula, so none was compared.", "r²SCAN puts grey tin, the reference for Sn, about 0.1 eV per atom too far below white tin, the metal (against the real difference in Mehl et al., arXiv:2010.07168). So a metal's formation energy can be about 0.1 eV too high for each Sn atom, as our fit to measured intermetallics also finds, with a wide scatter. That changes its energy above the hull only where elemental Sn is a competing phase."], "values": {"formation_energy_eV_per_atom": -0.508, "energy_above_hull_meV_per_atom": 44, "cohesive_energy_eV_per_atom": 3.93, "band_gap_eV": 0.0, "states_at_fermi_level_per_eV_per_atom": 0.41, "unenhanced_sommerfeld_coefficient_mJ_per_K2_per_mol_of_atoms": 0.97, "density_g_per_cm3": 7.6, "volume_Å3_per_atom": 26.03, "magnetic_order": "none", "formation_energy_with_spin_orbit_eV_per_atom": -0.506, "band_gap_with_spin_orbit_eV": 0.0, "states_at_fermi_level_with_spin_orbit_per_eV_per_atom": 0.42, "dimensions_of_bonding": 3, "is_polar": false, "nearest_neighbours_Å": {"Rh–Sn": 2.6, "Sn–Sn": 3.05, "Ba–Sn": 3.41}, "neighbours": {"Ba": "13 Sn at 3.41 to 3.81 Å and 2 Rh at 3.87 Å", "Rh": "7 Sn (1 at 2.60, 2 at 2.76 and 4 at 2.80 Å) and 2 Ba at 3.87 Å", "Sn1": "6 Sn (4 at 3.24 and 2 at 3.53 Å) and 4 Ba at 3.64 Å", "Sn2": "1 Rh at 2.60 Å, 8 Sn (4 at 3.24 and 4 at 3.55 Å) and 3 Ba (1 at 3.41 and 2 at 3.79 Å) [distorted cuboctahedron]", "Sn3": "3 Rh (1 at 2.76 and 2 at 2.80 Å), 6 Sn at 3.05 to 3.55 Å and 3 Ba (2 at 3.48 and 1 at 3.81 Å)"}, "lowest_mixture_of_other_formulas": [{"formula": "BaSn2", "space_group": "P-3m1", "share_of_atoms": 0.5, "formation_energy_eV_per_atom": -0.696, "structure_is_from": "the Materials Project"}, {"formula": "RhSn2", "space_group": "Fm-3m", "share_of_atoms": 0.5, "formation_energy_eV_per_atom": -0.407, "structure_is_by_analogy": true}], "energy_above_that_mixture_meV_per_atom": 44}, "structure": {"cell": {"a": 4.633, "b": 18.218, "c": 7.402}, "sites": [["Ba", "4c", 0, 0.3844, 0.25], ["Rh", "4c", 0, 0.714, 0.25], ["Sn", "4a", 0, 0, 0], ["Sn", "4c", 0, 0.5713, 0.25], ["Sn", "8f", 0, 0.1927, 0.0442]], "relaxed_in": "r²SCAN", "before_relaxation": {"source": "a calculated one from the Alexandria database", "space_group": "Cmcm", "cell": {"a": 4.684, "b": 18.241, "c": 7.444}, "sites": [["Ba", "4c", 0, 0.3841, 0.25], ["Rh", "4c", 0, 0.7149, 0.25], ["Sn", "4a", 0, 0, 0], ["Sn", "4c", 0, 0.5712, 0.25], ["Sn", "8f", 0, 0.1916, 0.0439]]}}, "notes_on_the_results": {"notes": ["The relaxed crystal is itself among the listed phases, one from Alexandria.", "No lower state came from starting with parallel or opposed spins."]}, "run_times": {"relaxation_and_ground_state": ["The learned potential PET-MAD, first guess at the structure, which DFT may not use (12 atoms): 12 s on 4 vCPUs (AMD EPYC).", "r²SCAN single point, 9 runs: from 7 s (12 atoms, 135 k-points, light settings) to 55 s (24 atoms, 72 k-points, spin-polarised, light settings) on 4 vCPUs, summing to 3.6 min.", "r²SCAN single point, 2 runs (spin-polarised, light settings): 17 s (12 atoms, 135 k-points) and 36 s (24 atoms, 96 k-points) on 16 vCPUs.", "r²SCAN single point (24 atoms, 72 k-points, spin-polarised, light settings): 3 s on one H100 GPU.", "r²SCAN relaxation, 2 runs (12 atoms): 35 s (120 k-points, 5 steps) and 36 s (360 k-points, 4 steps) on 4 vCPUs.", "r²SCAN single point with band energies (12 atoms, 162 k-points, bands at 152 k-points): 25 s on 4 vCPUs (AMD EPYC 9R45).", "r²SCAN single point with density of states (12 atoms, 80 k-points, 640-point k-mesh for the density of states): 32 s on 4 vCPUs (Intel Xeon 6975P-C).", "r²SCAN+SOC single point with density of states (12 atoms, 80 k-points, 640-point k-mesh for the density of states): 43 s on 16 vCPUs (AMD EPYC).", "Together these used 50 vCPU-minutes and 3 s of an H100."]}}